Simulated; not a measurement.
{"formula": "YZrTe3", "space_group": "C2/m", "property": "Bader charges", "method": {"name": "r²SCAN+rVV10, with Bader's analysis of the density", "program": "our DFT code", "known_error": "In our tests on over 100 crystals, our DFT code's and VASP's mean charges of an element differed by 0.01 e in the median, and by about 0.3 e at most, in perchlorates, where our DFT code's match a calculation with all the electrons."}, "notes": ["A Bader charge is not an oxidation state: in a salt it's usually smaller, and in an alloy it also counts how the atoms share the space.", "Our own script averages the atoms' charges, and gives any maximum of the density on a bond between two like atoms of a non-metal or metalloid to those atoms.", "Electrons between the atoms, as in an electride, count as an atom's unless the density has a maximum there.", "The values leave out spin–orbit coupling."], "values": {"mean_charges_e": {"Y": 1.76, "Zr": 1.69, "Te": -1.15}, "mean_basin_volumes_Å3": {"Y": 16.2, "Zr": 15.8, "Te": 40.8}}, "structure": {"cell": {"a": 7.227, "b": 12.516, "c": 7.264, "beta": 109.93}, "sites": [["Y", "4g", 0, 0.1683, 0], ["Zr", "4h", 0, 0.3327, 0.5], ["Te", "4i", 0.2631, 0, 0.2544], ["Te", "8j", 0.245, 0.1587, 0.7352]], "relaxed_in": "r²SCAN+rVV10", "starting_structure": "a calculated one from the Alexandria database"}, "ground_state": {"method": "r²SCAN+rVV10", "program": "our DFT code", "energy_above_hull_meV_per_atom": 93, "magnetic_order": "none"}, "run_times": {"this_property": ["Our DFT code, r²SCAN+rVV10 single point with Bader charges (10 atoms, 288 k-points): 13 s on 16 vCPUs (AMD EPYC)."]}}